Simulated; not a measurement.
{"formula": "Na2In2SiS6", "space_group": "Cc", "property": "relaxed structure and ground state", "method": {"name": "B3LYP", "program": "dft", "in_general": "The crystal is relaxed with density functional theory in a plane-wave PAW code, using B3LYP, a hybrid functional that was fitted to molecules, with a fifth of exact exchange, with spin. DFT starts from a learned potential's guess (PET-MAD or PET-OMat) where that lies near the starting structure, and from the starting structure too where the guess goes far. A few collinear magnetic orders are tried wherever a moment survives, and the relaxation keeps the starting symmetry unless such an order lowers it. All this is at 0 K, for perfectly ordered crystals, without zero-point energy, spin–orbit coupling, a Hubbard U or long-range dispersion forces. Here r²SCAN relaxes each crystal first and searches its magnetic orders. B3LYP then relaxes it again on a coarser k-mesh, and its energy is corrected to the usual mesh by the change that r²SCAN shows between the two. In HSE06, where we tested it, that leaves an error of about 2 meV per atom in an insulator, and up to 20 in a metal. Where both functionals give a crystal no moments and a gap of over 0.15 eV, and r²SCAN shows that the coarser mesh displaces its structure, that is corrected in the same way."}, "structure": {"cell": {"a": 12.284, "b": 8.012, "c": 12.576, "beta": 108.29}, "sites": [["Na", "4a", 0, 0.0732, 0], ["Na", "4a", 0.2219, 0.2917, 0.6785], ["In", "4a", 0.0424, 0.4117, 0.3173], ["In", "4a", 0.363, 0.0514, 0.0159], ["Si", "4a", 0.2973, 0.2129, 0.2599], ["S", "4a", 0.0236, 0.2803, 0.4892], ["S", "4a", 0.2274, 0.0037, 0.321], ["S", "4a", 0.2267, 0.224, 0.0821], ["S", "4a", 0.2518, 0.4392, 0.3298], ["S", "4a", 0.4221, 0.2032, 0.6341], ["S", "4a", 0.4807, 0.2161, 0.3112]], "relaxed_in": "B3LYP", "starting_structure": "a measured one from the Crystallography Open Database", "before_relaxation": {"space_group": "Cc", "cell": {"a": 11.983, "b": 7.786, "c": 12.126, "beta": 108.15}, "sites": [["Na", "4a", 0, 0.0696, 0], ["Na", "4a", 0.2175, 0.3169, 0.661], ["In", "4a", 0.0348, 0.4168, 0.3085], ["In", "4a", 0.3516, 0.0585, 0.0054], ["Si", "4a", 0.2909, 0.22, 0.2539], ["S", "4a", 0.0159, 0.2791, 0.4813], ["S", "4a", 0.216, 0.0031, 0.3085], ["S", "4a", 0.2194, 0.2454, 0.0715], ["S", "4a", 0.2478, 0.4441, 0.3333], ["S", "4a", 0.4147, 0.1982, 0.623], ["S", "4a", 0.4765, 0.2237, 0.3024]]}}, "values": {"volume_Å3_per_atom": 26.71, "density_g_per_cm3": 2.8, "formation_energy_eV_per_atom": -1.017, "band_gap_eV": 3.57, "least_direct_gap_eV": 3.57, "magnetic_order": "none"}, "measured": ["Measured at an unlisted temperature: a = 11.983 Å, b = 7.786 Å, c = 12.126 Å and β = 108.15° (Yohannan and Vidyasagar, Journal of Solid State Chemistry, 2016; COD 1561502). The relaxed volume is 9.3% larger. In the measured cell, the relaxed fractional coordinates put every atom within 0.24 Å of its measured place."], "notes_on_the_results": {"notes": ["Relaxed Na₂In₂SiS₆: space group Cc, 22 atoms in the primitive cell, 26.71 Å³ per atom, 2.80 g/cm³", "Neighbours: Na1 has 5 S at 2.82 to 3.13 Å [distorted NaS₅ trigonal bipyramid]. Na2 has 4 S (1 at 2.78, 2 at 2.82 and 1 at 2.96 Å) [NaS₄ tetrahedron, angles 94 to 119°]. In1 and In2 have 4 S at 2.48 to 2.55 Å [InS₄ tetrahedron, angles 96 to 117°]. Si has 4 S (2 at 2.13, 1 at 2.14 and 1 at 2.16 Å) [SiS₄ tetrahedron, angles 104 to 114°]. S1 and S5 have 2 In at 2.48 to 2.50 Å (100 to 103° apart) and 2 Na at 2.78 to 2.85 Å. S2, S3 and S6 have 1 Si at 2.13 to 2.14 Å, 1 In at 2.51 to 2.55 Å (Si–S–In 103 to 106°) and 1 Na at 2.86 to 2.96 Å. S4 has 1 Si at 2.16 Å, 1 In at 2.54 Å and 2 Na at 2.82 and 3.13 Å. The shortest In–Si distance is 3.65 Å, Na–Si 3.68 Å, In–In 3.83 Å and Na–In 4.00 Å.", "DFT ends in this structure both from the starting structure and from a learned potential's guess. Those two relaxations were in r²SCAN, from whose result B3LYP went on.", "Formation energy: −1.017 eV per atom, from bcc Na (space group Im-3m), tetragonal In (space group I4/mmm), Si (space group Fd-3m) and orthorhombic S₈ (space group Fddd).", "Magnetism: no moments.", "r²SCAN had relaxed the crystal to 25.26 Å³ per atom.", "Band gap (B3LYP): 3.57 eV, direct, at Γ. On this structure r²SCAN's gap is 2.70 eV, and direct."]}, "run_times": {"this_calculation": ["The learned potential PET-MAD, first guess at the structure, which DFT may not use (22 atoms): 13 s on 4 vCPUs (AMD EPYC).", "r²SCAN single point, 4 runs (22 atoms): from 14 s to 22 s (both of those: 24 k-points, spin-polarised) on 16 vCPUs, summing to 70 s.", "r²SCAN single point (22 atoms, 15 k-points): 10 s on 4 vCPUs (AMD EPYC).", "r²SCAN relaxation, 2 runs (22 atoms, 6 steps): 11 s (15 k-points) and 20 s (24 k-points) on 16 vCPUs (Intel Xeon).", "B3LYP relaxation (22 atoms, 15 k-points, 7 steps): 98 s on 16 vCPUs (Intel Xeon).", "r²SCAN single point with band energies (22 atoms, 18 k-points, bands at 50 k-points): 26 s on 16 vCPUs (Intel Xeon).", "r²SCAN single point with band energies (22 atoms, 18 k-points, bands at 5 k-points): 25 s on 4 vCPUs (AMD EPYC).", "B3LYP single point with band energies (22 atoms, 18 k-points, bands at 2 k-points): 27 s on 32 vCPUs (AMD EPYC).", "Together these used 78 vCPU-minutes."]}}